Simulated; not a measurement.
{"material": "amorphous SiO₂/largely crystalline HfO₂ with an oxide layer of 50% Mg and 50% Nb", "family": "dipole layers between amorphous silica and largely crystalline hafnia", "design": {"dopant": "Nb", "codopant": "Mg", "share": 50}, "added_cations_1e14_per_cm2": {"Mg": 3.63, "Nb": 3.63}, "method": "Learned potentials made this structure. NEP89 quenched the two films, and PET-MAD relaxed them, and then, with every mass set to 25 u, melted the middle of the stack at 5000 K, held it at 3200 K for 4.5 ps, cooled it to 1400 K in 9 ps and then to 100 K, and relaxed it. r²SCAN at 500 eV (PAW, Γ point, dipole correction) then relaxed it for up to 12 steps, towards 0.12 eV/Å. Atoms tagged 0 stayed where the potentials put them, and those tagged 2 moved as one body. The undoped stacks' and crystalline oxides' values were calculated beforehand in the DFT code, with the same PAW files. A threshold shift is the vacuum step of a blank, which is the same stack with a layer of HfO₂, less this stack's.", "check_against_measurements": "This method missed its check: for six elements, differences between mean shifts were 0.32 V off, where 0.25 was allowed and predicting no change gives 0.44. That supports a large change's direction, and not its size. The other quantities are unchecked. No measured shift was compared for Nb.", "limits": "There is no silicon channel, gate metal or fixed charge, and the layer was put at the interface by hand. The potentials have no explicit long-range electrostatics. PET-MAD's energies favour large dipoles more than r²SCAN's do, so it probably exaggerates differences between layers. The slab's free faces can set its gap. The melt's height is fixed by an assumed volume for each oxide, which the added thickness mostly repeats.", "note": "This is one small glass. Its step scatters from glass to glass by 0.6 to 1.2 V, depending on the layer, so only the mean of many is a prediction. A state's shares are as the DFT code divides it among the atoms, and another division would give other shares.", "zero_of_the_shifts": "The blank only adds HfO₂ to HfO₂, which should shift nothing, yet its vacuum step lies 0.26 ± 0.05 V from that of the stack with no layer, for an unknown cause. So the zero of these shifts is unsure by about that much, and those from the blank were mostly more negative than the measured ones. This layer's mean shift is negative from the blank and positive from the stack with no layer, so the calculation doesn't show which way it moves a threshold.", "threshold_shift_of_all_cells_V": {"mean": -0.062, "standard_error": 0.082, "cells": 128, "mean_from_the_stack_with_no_layer": 0.203}, "r2SCAN": {"vacuum_step_hafnia_less_silica_eV": -1.01, "slab_gap_eV": 3.171, "highest_filled_state_shares": {"Si": 0.0, "O": 0.94, "Hf": 0.05, "Mg": 0.0, "Nb": 0.0}, "lowest_empty_state_shares": {"Si": 0.0, "O": 0.31, "Hf": 0.06, "Mg": 0.0, "Nb": 0.63}, "threshold_shift_V": -0.15, "largest_force_left_eV_per_angstrom": 0.095, "dopants": {"Mg": {"effective_coordination_number": 4.27, "oxygen_bond_angstrom": 2.027, "share_of_its_oxygens_on_Si": 0.47, "share_of_its_oxygens_on_Hf": 0.53}, "Nb": {"effective_coordination_number": 5.0, "oxygen_bond_angstrom": 1.948, "share_of_its_oxygens_on_Si": 0.2, "share_of_its_oxygens_on_Hf": 0.75}}, "Si_O_Si_bridges": 43, "oxygens_on_one_Si": 10, "O_O_bonds": 0}, "structure_from_the_learned_potentials": {"cell_angstrom": [10.5, 10.5, 29.0], "elements": "Si Si O O Si O Si O Si Si O O O O O O Si O O Si O O Si O O O O O Si O O O O Si O O Si Si O O Si O Si Si O O Si Si O O O O O O Si O O O O O O O Si O O Si O Si Si O O Si O O O O O O Hf O Hf O O O Hf O O O O O O O Hf O O Hf O O O Hf O Hf Hf Hf Hf O Hf O Hf Hf O Hf O O O O O Hf O O Hf Hf O O Hf Hf O O O O O O O O O Hf Hf O O O Hf O Hf Hf Mg O O O O Nb Nb Nb Mg O O Nb Mg O O O O O O O O Mg", "tags": "0101000011100001110111100100111111100110000111000101011000111001111011102221111221112111112212221111212212212112212121122121211112111222112111121111111111111111111111", "positions_angstrom": [[4.026, 0.804, 6.041], [8.9, 1.985, 11.37], [7.85, 9.579, 5.195], [7.949, 6.957, 9.641], [6.425, 9.243, 5.953], [7.815, 1.216, 8.409], [9.622, 6.257, 5.87], [5.628, 2.714, 8.688], [4.367, 7.482, 10.817], [0.789, 2.802, 10.119], [10.177, 5.736, 12.43], [0.784, 2.546, 5.35], [5.471, 4.987, 5.401], [0.204, 5.222, 5.17], [9.85, 6.064, 7.489], [5.461, 3.656, 12.14], [6.618, 1.694, 9.45], [1.892, 9.558, 8.966], [6.724, 6.075, 7.462], [6.54, 6.413, 9.027], [0.113, 4.201, 9.53], [3.739, 4.159, 10.215], [4.198, 4.527, 11.821], [9.876, 7.841, 5.523], [8.093, 5.905, 5.361], [5.154, 8.744, 11.458], [2.8, 4.302, 5.289], [1.184, 4.244, 7.363], [10.484, 4.15, 12.608], [5.827, 0.496, 10.183], [1.493, 6.529, 8.763], [1.948, 1.903, 9.354], [8.838, 0.779, 12.402], [4.816, 4.085, 9.0], [6.157, 4.928, 9.611], [3.598, 0.368, 7.574], [8.024, 10.09, 8.318], [1.557, 8.036, 9.517], [5.21, 7.258, 9.404], [4.524, 2.376, 5.885], [1.084, 0.961, 5.653], [5.212, 10.276, 5.569], [9.383, 9.387, 5.765], [8.92, 8.101, 10.281], [1.083, 3.365, 11.63], [0.024, 6.454, 16.182], [1.238, 4.073, 5.751], [2.177, 0.593, 8.363], [4.113, 4.438, 7.542], [6.139, 0.255, 12.873], [6.049, 7.687, 5.554], [4.396, 6.164, 11.763], [2.629, 0.649, 5.173], [8.279, 9.513, 9.802], [5.234, 10.363, 11.595], [6.734, 9.429, 7.555], [9.28, 9.691, 7.37], [1.032, 0.646, 7.241], [7.5, 2.429, 10.624], [10.048, 1.759, 10.266], [10.475, 8.055, 9.924], [10.432, 10.447, 5.072], [4.257, 4.004, 5.985], [8.844, 7.102, 14.336], [9.055, 3.422, 12.155], [8.81, 6.626, 12.801], [8.96, 8.085, 11.929], [0.467, 5.274, 8.383], [2.469, 10.342, 12.613], [2.677, 6.434, 15.679], [2.013, 1.13, 13.578], [6.55, 6.152, 5.868], [5.412, 9.82, 23.116], [7.878, 8.401, 21.774], [2.862, 9.944, 23.229], [1.149, 9.87, 11.907], [4.179, 2.116, 14.892], [0.063, 1.11, 21.243], [9.33, 4.988, 19.203], [10.385, 9.971, 23.272], [9.714, 1.397, 22.92], [0.673, 9.885, 19.525], [0.058, 8.147, 21.175], [3.284, 10.067, 19.419], [9.481, 4.734, 22.787], [8.14, 6.531, 19.876], [3.199, 9.109, 13.468], [5.037, 6.562, 18.365], [0.71, 1.34, 17.647], [0.097, 4.955, 21.068], [2.973, 6.601, 23.157], [7.902, 4.549, 21.603], [4.662, 0.74, 16.29], [0.477, 3.06, 23.066], [8.346, 6.427, 23.247], [6.633, 10.005, 21.546], [6.031, 10.074, 19.575], [5.27, 9.521, 17.437], [5.289, 5.116, 21.071], [1.584, 6.365, 17.585], [5.441, 1.345, 21.311], [4.504, 8.574, 19.008], [4.117, 8.283, 22.668], [1.807, 3.056, 21.54], [7.606, 0.629, 14.176], [2.63, 8.31, 21.254], [1.518, 10.007, 21.623], [5.833, 1.742, 17.729], [4.169, 1.097, 22.92], [9.868, 1.427, 19.198], [0.983, 8.452, 14.648], [9.539, 8.076, 22.824], [0.286, 6.487, 23.128], [8.625, 4.361, 17.246], [2.707, 4.848, 21.313], [6.609, 0.157, 15.828], [5.694, 1.787, 23.928], [3.951, 5.133, 19.521], [8.915, 3.07, 19.629], [8.564, 3.007, 23.628], [6.843, 6.375, 21.73], [4.643, 5.938, 16.482], [7.952, 0.917, 22.198], [9.073, 9.768, 14.582], [4.236, 4.984, 22.822], [7.253, 3.041, 16.712], [10.486, 6.759, 18.82], [2.448, 6.432, 19.538], [2.781, 8.173, 17.572], [3.393, 3.061, 22.991], [3.22, 4.875, 17.578], [3.624, 3.176, 19.489], [0.108, 8.968, 17.26], [5.465, 6.813, 23.104], [2.647, 1.192, 21.399], [1.6, 6.511, 21.559], [2.078, 2.973, 17.985], [5.283, 8.124, 20.945], [5.925, 4.34, 23.608], [1.076, 2.711, 19.708], [1.905, 10.145, 17.876], [3.276, 1.315, 17.677], [9.58, 8.501, 19.115], [6.754, 2.854, 22.689], [10.306, 4.452, 15.966], [8.521, 10.298, 19.58], [2.803, 7.799, 10.534], [5.847, 4.443, 16.291], [0.642, 4.51, 17.871], [3.1, 8.297, 15.168], [2.556, 2.807, 14.237], [9.953, 8.185, 15.551], [4.512, 1.347, 19.438], [0.401, 3.796, 14.107], [3.7, 0.414, 11.698], [7.174, 10.326, 17.919], [9.996, 9.682, 12.773], [8.078, 8.721, 17.587], [8.369, 1.313, 17.57], [1.932, 3.205, 15.917], [4.834, 7.664, 15.374], [7.52, 5.924, 12.292], [3.122, 4.193, 13.035], [2.972, 10.059, 15.933], [7.789, 2.46, 14.921], [7.13, 4.251, 11.586]]}, "structure_after_r2SCAN": {"cell_angstrom": [10.5, 10.5, 29.0], "elements": "Si Si O O Si O Si O Si Si O O O O O O Si O O Si O O Si O O O O O Si O O O O Si O O Si Si O O Si O Si Si O O Si Si O O O O O O Si O O O O O O O Si O O Si O Si Si O O Si O O O O O O Hf O Hf O O O Hf O O O O O O O Hf O O Hf O O O Hf O Hf Hf Hf Hf O Hf O Hf Hf O Hf O O O O O Hf O O Hf Hf O O Hf Hf O O O O O O O O O Hf Hf O O O Hf O Hf Hf Mg O O O O Nb Nb Nb Mg O O Nb Mg O O O O O O O O Mg", "tags": "0101000011100001110111100100111111100110000111000101011000111001111011102221111221112111112212221111212212212112212121122121211112111222112111121111111111111111111111", "positions_angstrom": [[4.026, 0.804, 6.041], [8.901, 1.982, 11.332], [7.85, 9.579, 5.195], [7.948, 6.993, 9.595], [6.425, 9.243, 5.953], [7.815, 1.216, 8.409], [9.622, 6.257, 5.87], [5.628, 2.714, 8.688], [4.361, 7.468, 10.798], [0.791, 2.81, 10.124], [10.125, 5.744, 12.475], [0.784, 2.546, 5.35], [5.471, 4.987, 5.401], [0.204, 5.222, 5.17], [9.85, 6.064, 7.489], [5.467, 3.64, 12.105], [6.595, 1.666, 9.431], [1.903, 9.551, 8.944], [6.724, 6.075, 7.462], [6.539, 6.42, 9.021], [0.121, 4.214, 9.541], [3.736, 4.158, 10.201], [4.207, 4.523, 11.801], [9.876, 7.841, 5.523], [8.093, 5.905, 5.361], [5.154, 8.719, 11.449], [2.8, 4.302, 5.289], [1.184, 4.244, 7.363], [10.43, 4.146, 12.632], [5.762, 0.464, 10.11], [1.508, 6.521, 8.748], [1.949, 1.909, 9.358], [8.881, 0.811, 12.404], [4.818, 4.083, 8.993], [6.16, 4.927, 9.596], [3.598, 0.368, 7.574], [8.024, 10.09, 8.318], [1.555, 8.034, 9.497], [5.199, 7.249, 9.385], [4.524, 2.376, 5.885], [1.084, 0.961, 5.653], [5.212, 10.276, 5.569], [9.383, 9.387, 5.765], [8.928, 8.124, 10.247], [1.054, 3.364, 11.655], [-0.468, 6.392, 16.08], [1.238, 4.073, 5.751], [2.177, 0.593, 8.363], [4.113, 4.438, 7.542], [6.106, 0.294, 12.765], [6.049, 7.687, 5.554], [4.394, 6.155, 11.743], [2.629, 0.649, 5.173], [8.282, 9.543, 9.808], [5.186, 10.338, 11.527], [6.734, 9.429, 7.555], [9.28, 9.691, 7.37], [1.032, 0.646, 7.241], [7.467, 2.365, 10.627], [10.043, 1.775, 10.224], [10.461, 8.042, 9.841], [10.432, 10.447, 5.072], [4.257, 4.004, 5.985], [8.573, 7.155, 14.232], [9.025, 3.445, 12.072], [8.733, 6.635, 12.714], [8.972, 8.084, 11.885], [0.467, 5.274, 8.383], [2.362, 10.237, 12.499], [2.243, 6.371, 15.594], [1.898, 1.007, 13.472], [6.55, 6.152, 5.868], [4.993, 9.676, 23.029], [7.459, 8.256, 21.686], [2.444, 9.799, 23.142], [1.043, 9.8, 11.766], [4.223, 1.852, 14.632], [-0.324, 1.023, 21.145], [8.686, 4.914, 19.245], [9.966, 9.827, 23.185], [9.295, 1.252, 22.832], [0.599, 9.792, 19.464], [-0.36, 8.042, 21.055], [3.269, 9.955, 19.246], [9.062, 4.59, 22.699], [7.365, 6.268, 19.781], [2.984, 8.967, 13.369], [4.753, 6.376, 18.308], [0.556, 1.176, 17.547], [-0.376, 4.857, 20.985], [2.555, 6.457, 23.07], [7.483, 4.404, 21.515], [4.503, 0.601, 16.187], [0.058, 2.916, 22.979], [7.928, 6.282, 23.16], [6.215, 9.861, 21.459], [6.011, 9.861, 19.416], [5.291, 9.378, 17.194], [4.852, 4.978, 20.995], [1.126, 6.271, 17.454], [5.023, 1.2, 21.223], [4.456, 8.441, 18.784], [3.698, 8.139, 22.58], [1.388, 2.912, 21.453], [7.538, 0.744, 14.062], [2.211, 8.166, 21.166], [1.1, 9.862, 21.536], [5.668, 1.562, 17.726], [3.75, 0.952, 22.833], [9.651, 1.42, 19.075], [0.638, 8.508, 14.632], [9.12, 7.931, 22.737], [-0.132, 6.342, 23.041], [8.171, 4.317, 17.269], [2.288, 4.704, 21.226], [6.519, 0.343, 15.73], [5.276, 1.643, 23.841], [3.524, 5.072, 19.435], [8.543, 2.92, 19.587], [8.146, 2.862, 23.541], [6.424, 6.231, 21.643], [4.275, 5.797, 16.407], [7.534, 0.772, 22.111], [8.851, 9.808, 14.556], [3.818, 4.84, 22.734], [6.942, 2.945, 16.597], [9.884, 6.519, 18.721], [1.89, 6.262, 19.425], [2.781, 8.019, 17.488], [2.974, 2.916, 22.904], [2.862, 4.836, 17.501], [3.336, 3.107, 19.332], [0.276, 8.566, 17.277], [5.046, 6.668, 23.017], [2.228, 1.048, 21.312], [1.181, 6.366, 21.472], [1.824, 2.887, 17.796], [4.885, 8.053, 20.848], [5.506, 4.195, 23.521], [0.768, 2.714, 19.556], [1.847, 10.023, 17.793], [3.123, 1.242, 17.533], [9.58, 8.485, 18.939], [6.335, 2.709, 22.601], [9.77, 4.414, 15.811], [8.457, 10.171, 19.321], [2.801, 7.793, 10.515], [5.443, 4.267, 16.208], [0.4, 4.343, 17.437], [2.789, 8.164, 15.072], [2.615, 2.652, 14.073], [9.56, 8.164, 15.542], [4.267, 1.317, 19.298], [0.246, 3.753, 14.134], [3.631, 0.324, 11.642], [7.086, 10.292, 17.757], [10.015, 9.651, 12.884], [8.212, 8.773, 17.183], [8.206, 1.325, 17.458], [2.107, 3.018, 15.737], [4.502, 7.461, 15.229], [7.479, 5.921, 12.14], [3.135, 4.174, 13.007], [2.829, 9.933, 15.853], [7.772, 2.588, 14.848], [7.119, 4.227, 11.496]]}, "run_times": ["melt and quench of 2 cells with the learned potential PET-MAD, 64 runs (166 atoms): 3,460 to 5,289 s each on 4 vCPUs (AMD EPYC).", "r²SCAN relaxation, 128 runs (166 atoms): 103 to 1,461 s each on 16 vCPUs (AMD EPYC, Intel Xeon).", "HSE06 single point, 4 runs (166 atoms): 423 to 511 s each on 16 vCPUs (AMD EPYC)."]}